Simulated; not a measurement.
{"formula": "Na2CuVF7", "space_group": "Pnma", "property": "refractive index and optical absorption", "method": {"name": "r²SCAN+U by independent particles, moved to HSE06's gap, without excitons, local fields, phonons or spin–orbit coupling", "program": "dft", "known_error": "We have no test on magnets, and in our tests on 54 other crystals with direct gaps over 1.2 eV, it missed the refractive index measured below the gap by 3% on average."}, "notes": ["HSE06 can hold up moments and open a false gap in a compound that is really a metal, as many with one d electron or a mixed valence are.", "The onsets share the error of HSE06's gap. In our tests on 44 magnetic insulators of 3d metals, HSE06 missed the measured gap, mostly an edge of absorption, by 0.7 eV on average, and was usually too wide.", "The remaining notes are on the crystal's structure and ground state.", "r²SCAN+U can choose the wrong magnetic order, or give one to a crystal that really has none."], "caution": "Some of these results are doubtful; see the notes after them.", "structure": {"cell": {"a": 10.296, "b": 7.065, "c": 7.562}, "sites": [["Na", "4a", 0, 0, 0], ["Na", "4c", 0.2684, 0.25, 0.2728], ["Cu", "4b", 0, 0, 0.5], ["V", "4c", 0.2435, 0.25, 0.7871], ["F", "4c", -0.0177, 0.25, 0.4065], ["F", "4c", 0.1618, 0.25, 0.019], ["F", "4c", 0.3364, 0.25, 0.5614], ["F", "8d", 0.1202, 0.0534, 0.7353], ["F", "8d", 0.1466, 0.5325, 0.3474]], "relaxed_in": "r²SCAN+U (U = 1 eV on V)", "starting_structure": "a calculated one from the Materials Project"}, "values": {"refractive_index_at_long_wavelengths": 1.5, "electronic_permittivity": 2.26, "refractive_index_at_589_nm": 1.54, "refractive_index_at_589_nm_by_polarisation": {"along a": 1.56, "along b": 1.57, "along c": 1.49}, "birefringence_at_long_wavelengths": 0.059, "birefringence_at_589_nm": 0.076, "abbe_number": 14, "onset_of_direct_absorption_at_1_per_μm_eV": 3.17, "onset_above_band_gap_eV": 0.18, "onset_of_direct_absorption_at_10_per_μm_eV": 3.3, "direct_absorption_at_589_nm_per_μm": 0, "efficiency_of_an_ideal_solar_cell_0.5_μm_thick_by_direct_absorption_percent": 3.1}, "ground_state": {"method": "r²SCAN+U", "program": "dft", "energy_above_hull_meV_per_atom": 11, "magnetic_order": "ferrimagnetic", "kind_of_order_is_decided_in_this_method": false}, "notes_on_the_results": {"notes": ["Every transition is moved up by 2.47 eV, which makes the least direct gap 2.99 eV, as in HSE06. That is also its band gap.", "The transition across r²SCAN+U's least direct gap, at Γ, is forbidden or nearly so: its Kane energy 2|p|²/m is under 0.01 eV. No transition at that point up to 3.0 eV higher has a mean Kane energy of 1 eV.", "Some polarisation reaches 1 per μm at 3.11 eV, and at 3.25 eV all of them do, a spread of 0.14 eV. By axis, it is first reached at 3.17 eV along a, 3.11 eV along b and 3.25 eV along c.", "Up to 10 eV, the mean ε₂, smoothed by 0.1 eV, has 5 peaks, of which the lowest in energy and the most prominent are 1.3 at 3.5 eV, 0.27 at 4.8 eV, 0.83 at 8.3 eV and 0.92 at 9.5 eV.", "Sunlight (AM1.5G) offers 1.9 mA/cm² above the band gap of 2.99 eV, of which a film 500 nm thick on a mirror, with no reflection at its front, absorbs 1.3. With only the radiative loss of a perfect absorber with that gap, a film's efficiency would be 3.1%. That is as uncertain as the absorption near the edge.", "The shift exceeds the gap that it corrects, so the strength of the absorption near the edge is uncertain. Where that absorption is strong, the index is uncertain too, even at long wavelengths. In a magnet one shift for all transitions is crude, and those within an ion's own shell, which colour many such crystals, are missing.", "The remaining notes are on the crystal's structure and ground state.", "The magnetic order is undecided, since the lowest states are too close to rank with confidence.", "The gap depends on the order: in r²SCAN+U and on the same k-points, another state, with opposed spins and no net moment, has a gap that is 0.20 eV wider.", "The crystal has moments on Cu, which has no U, and in our tests on such compounds the gap in r²SCAN+U was typically a third of HSE06's."]}, "run_times": {"this_property": ["HSE06 single point with band energies (44 atoms, 18 k-points, bands at 6 k-points, spin-polarised): 75 s on 32 vCPUs (AMD EPYC).", "r²SCAN+U single point with independent-particle optics (44 atoms, 72 k-points, 36-point k-mesh for the optics, 342 bands, k·p interpolation between the k-points, spin-polarised): 2.0 min on 16 vCPUs (AMD EPYC).", "r²SCAN+U single point with independent-particle optics (44 atoms, 72 k-points, 1 k-point for the optics, 75 empty bands, spin-polarised): 1.9 min on 16 vCPUs (AMD EPYC).", "Together these used 1.7 vCPU-hours."]}}